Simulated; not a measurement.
{"material": "amorphous SiO₂/largely crystalline HfO₂ with an oxide layer of 75% Tb and 25% Mg", "family": "dipole layers between amorphous silica and largely crystalline hafnia", "design": {"dopant": "Tb", "codopant": "Mg", "share": 25}, "added_cations_1e14_per_cm2": {"Mg": 1.81, "Tb": 5.44}, "method": "Learned potentials made this structure. NEP89 quenched the two films, and PET-MAD relaxed them, and then, with every mass set to 25 u, melted the middle of the stack at 5000 K, held it at 3200 K for 4.5 ps, cooled it to 1400 K in 9 ps and then to 100 K, and relaxed it. r²SCAN in our DFT code at 500 eV (PAW, Γ point, dipole correction) then relaxed it for up to 12 steps, towards 0.12 eV/Å. Atoms tagged 0 stayed where the potentials put them, and those tagged 2 moved as one body. The undoped stacks' and crystalline oxides' values were calculated beforehand in our DFT code, with the same PAW files. A threshold shift is the vacuum step of a blank, which is the same stack with a layer of HfO₂, less this stack's. The learned potential is poor for open 4f shells, so it melted Y in place of Tb, and only the DFT relaxation tells the two apart. There Tb is trivalent, with its 4f electrons held in the core, so their levels are left out of the gap.", "check_against_measurements": "This method missed its check: for six elements, differences between mean shifts were 0.32 V off, where 0.25 was allowed and predicting no change gives 0.44. That supports a large change's direction, and not its size. The other quantities are unchecked. No measured shift was compared for Tb.", "limits": "There is no silicon channel, gate metal or fixed charge, and the layer was put at the interface by hand. The potentials have no explicit long-range electrostatics. PET-MAD's energies favour large dipoles more than r²SCAN's do, so it probably exaggerates differences between layers. The slab's free faces can set its gap. The melt's height is fixed by an assumed volume for each oxide, which the added thickness mostly repeats.", "note": "This is one small glass. Its step scatters from glass to glass by 0.6 to 1.2 V, depending on the layer, so only the mean of many is a prediction. A state's shares are as our DFT code divides it among the atoms, and another division would give other shares.", "caution": "Some of these results are doubtful; see the notes after them.", "zero_of_the_shifts": "The blank only adds HfO₂ to HfO₂, which should shift nothing, yet its vacuum step lies 0.26 ± 0.05 V from that of the stack with no layer, for an unknown cause. So the zero of these shifts is unsure by about that much, and those from the blank were mostly more negative than the measured ones.", "threshold_shift_of_all_cells_V": {"mean": -0.389, "standard_error": 0.071, "cells": 128, "mean_from_the_stack_with_no_layer": -0.124}, "r2SCAN": {"vacuum_step_hafnia_less_silica_eV": -2.292, "slab_gap_eV": 3.833, "highest_filled_state_shares": {"Si": 0.03, "O": 0.95, "Hf": 0.0, "Tb": 0.01, "Mg": 0.0}, "lowest_empty_state_shares": {"Si": 0.0, "O": 0.4, "Hf": 0.59, "Tb": 0.01, "Mg": 0.0}, "threshold_shift_V": 0.21, "largest_force_left_eV_per_angstrom": 0.117, "dopants": {"Mg": {"effective_coordination_number": 4.27, "oxygen_bond_angstrom": 2.014, "share_of_its_oxygens_on_Si": 0.67, "share_of_its_oxygens_on_Hf": 0.56}, "Tb": {"effective_coordination_number": 5.34, "oxygen_bond_angstrom": 2.286, "share_of_its_oxygens_on_Si": 0.5, "share_of_its_oxygens_on_Hf": 0.66}}, "Si_O_Si_bridges": 39, "oxygens_on_one_Si": 18, "O_O_bonds": 0}, "structure_from_the_learned_potentials": {"cell_angstrom": [10.5, 10.5, 29.0], "elements": "Si Si Si O O Si O Si O O O O O Si O Si O Si O O O Si O O Si O O O O O Si Si Si O Si Si O Si O O O O Si O Si O O O O O Si Si O O O Si Si O O O Si O O Si O O O O O O O O Hf O O O Hf O O O O O O O O O O O Hf Hf O O O O Hf O Hf Hf Hf Hf Hf O O O O Hf O Hf O Hf Hf O O O O Hf O O Hf O Hf Hf Hf O O Hf Hf O Hf Hf O O O O Hf O O O O O O O O O O Tb O Tb Mg O O O O O Tb Tb O O Tb Tb O O Mg", "tags": "1000001001111010101000100000111111001100000110100011111111101111011010001222122122122221111112211121212112121222112111222112211122122121112212211111111111111111111", "positions_angstrom": [[5.878, 5.171, 14.914], [4.351, 6.326, 8.857], [2.448, 8.462, 8.008], [2.838, 4.144, 6.168], [7.627, 9.33, 5.31], [5.653, 1.527, 7.758], [5.341, 0.527, 8.981], [7.677, 0.293, 6.005], [6.146, 0.677, 6.438], [6.277, 0.996, 15.867], [5.949, 9.838, 13.16], [4.177, 6.281, 10.486], [8.338, 8.304, 16.117], [7.079, 5.138, 6.11], [7.889, 9.912, 11.436], [1.261, 4.443, 6.418], [3.063, 6.062, 12.715], [0.442, 7.311, 6.359], [4.343, 9.206, 10.84], [1.574, 8.473, 6.625], [0.241, 3.421, 5.617], [9.214, 2.897, 5.933], [8.774, 6.242, 17.473], [8.537, 1.519, 5.274], [8.112, 7.9, 5.94], [5.745, 7.101, 8.699], [7.882, 7.853, 7.561], [10.353, 6.924, 7.81], [9.785, 4.42, 9.976], [9.607, 9.158, 9.593], [10.47, 7.809, 9.284], [9.25, 10.352, 10.645], [7.571, 6.99, 16.627], [1.779, 5.309, 10.387], [7.291, 6.694, 8.55], [4.309, 4.074, 6.847], [7.096, 1.735, 12.526], [7.279, 0.16, 12.766], [3.362, 9.729, 8.356], [4.557, 2.524, 7.159], [8.149, 4.062, 5.549], [8.451, 0.153, 7.422], [8.473, 1.536, 8.291], [10.216, 6.893, 10.589], [4.086, 10.315, 9.707], [7.405, 5.312, 7.702], [1.49, 8.324, 9.3], [3.285, 7.091, 7.922], [7.002, 2.208, 8.361], [9.685, 7.836, 5.506], [2.809, 2.118, 14.188], [9.137, 5.69, 10.777], [7.849, 6.377, 10.013], [5.89, 5.248, 13.332], [10.285, 0.277, 11.836], [6.426, 2.479, 16.496], [2.743, 2.376, 11.062], [9.03, 1.191, 9.756], [2.62, 1.875, 12.599], [4.376, 4.826, 8.281], [3.123, 5.304, 11.293], [7.197, 6.016, 15.392], [1.376, 2.795, 10.266], [0.845, 4.2, 9.628], [0.984, 4.418, 8.038], [3.287, 1.11, 10.274], [3.634, 3.748, 11.238], [9.368, 2.627, 7.531], [8.741, 5.198, 12.22], [7.318, 6.586, 5.376], [1.026, 5.926, 5.78], [5.529, 4.662, 5.921], [3.843, 9.857, 19.167], [3.661, 6.385, 21.904], [6.148, 1.138, 23.663], [3.661, 9.884, 21.905], [5.766, 6.438, 19.427], [6.19, 6.385, 21.706], [0.943, 6.381, 21.727], [4.924, 8.151, 20.097], [6.147, 4.636, 23.66], [3.348, 1.131, 23.723], [10.025, 7.992, 20.191], [8.588, 8.132, 23.726], [0.902, 4.631, 23.683], [6.148, 8.141, 23.656], [8.917, 2.878, 21.911], [3.418, 0.82, 14.957], [7.182, 9.727, 19.706], [10.247, 0.725, 13.759], [5.819, 9.923, 18.408], [9.827, 4.56, 20.146], [6.373, 3.603, 15.283], [6.19, 9.892, 21.702], [2.2, 6.382, 23.306], [2.193, 0.635, 19.168], [2.216, 6.42, 19.667], [0.056, 3.025, 16.013], [10.035, 1.13, 22.206], [8.72, 2.922, 19.268], [7.441, 9.883, 23.291], [3.787, 6.361, 18.334], [0.944, 9.883, 21.725], [4.52, 5.572, 15.72], [4.888, 4.661, 20.1], [2.199, 2.88, 23.306], [8.741, 9.959, 18.573], [10.032, 4.629, 22.209], [10.276, 3.174, 18.035], [7.44, 6.382, 23.293], [2.199, 9.882, 23.307], [8.917, 9.88, 21.909], [2.381, 8.402, 19.649], [4.641, 1.177, 20.066], [6.192, 2.881, 21.703], [1.342, 2.495, 19.223], [5.222, 2.939, 17.564], [10.176, 1.439, 20.015], [7.44, 2.879, 23.292], [3.348, 8.132, 23.722], [4.779, 4.634, 22.187], [5.732, 2.827, 19.607], [4.06, 7.61, 16.468], [0.945, 2.876, 21.724], [3.663, 2.883, 21.907], [9.189, 6.352, 19.462], [1.682, 0.118, 16.189], [4.684, 8.301, 14.742], [4.778, 8.136, 22.185], [4.78, 1.134, 22.186], [7.869, 2.447, 17.266], [0.904, 8.133, 23.683], [8.586, 4.629, 23.724], [2.322, 4.232, 19.18], [10.033, 8.132, 22.208], [6.13, 7.098, 17.433], [3.475, 9.486, 17.164], [1.094, 4.744, 15.813], [0.904, 1.134, 23.683], [8.59, 1.128, 23.725], [1.938, 2.267, 17.164], [8.918, 6.382, 21.914], [3.347, 4.634, 23.721], [0.649, 6.422, 18.509], [0.775, 9.147, 17.246], [0.297, 7.18, 16.487], [10.21, 0.91, 16.247], [8.25, 10.485, 16.482], [5.054, 10.286, 14.857], [3.334, 3.529, 14.715], [8.394, 10.495, 14.037], [0.933, 9.839, 14.529], [7.298, 4.402, 19.305], [7.318, 1.522, 19.757], [0.404, 9.764, 19.344], [4.878, 7.916, 12.464], [9.332, 2.755, 14.408], [1.235, 1.984, 14.639], [7.672, 3.647, 13.206], [3.206, 4.121, 17.062], [7.493, 7.55, 19.656], [2.331, 7.045, 15.759], [2.625, 5.436, 14.508]]}, "structure_after_r2SCAN": {"cell_angstrom": [10.5, 10.5, 29.0], "elements": "Si Si Si O O Si O Si O O O O O Si O Si O Si O O O Si O O Si O O O O O Si Si Si O Si Si O Si O O O O Si O Si O O O O O Si Si O O O Si Si O O O Si O O Si O O O O O O O O Hf O O O Hf O O O O O O O O O O O Hf Hf O O O O Hf O Hf Hf Hf Hf Hf O O O O Hf O Hf O Hf Hf O O O O Hf O O Hf O Hf Hf Hf O O Hf Hf O Hf Hf O O O O Hf O O O O O O O O O O Tb O Tb Mg O O O O O Tb Tb O O Tb Tb O O Mg", "tags": "1000001001111010101000100000111111001100000110100011111111101111011010001222122122122221111112211121212112121222112111222112211122122121112212211111111111111111111", "positions_angstrom": [[5.358, 5.196, 14.63], [4.351, 6.326, 8.857], [2.448, 8.462, 8.008], [2.838, 4.144, 6.168], [7.627, 9.33, 5.31], [5.653, 1.527, 7.758], [5.35, 0.526, 8.982], [7.677, 0.293, 6.005], [6.146, 0.677, 6.438], [5.749, 1.028, 15.582], [5.692, 9.818, 13.019], [4.118, 6.268, 10.474], [7.69, 8.37, 15.854], [7.079, 5.138, 6.11], [7.687, 9.894, 11.268], [1.261, 4.443, 6.418], [2.811, 6.122, 12.602], [0.442, 7.311, 6.359], [4.221, 9.222, 10.791], [1.574, 8.473, 6.625], [0.241, 3.421, 5.617], [9.214, 2.897, 5.933], [8.145, 6.295, 17.22], [8.537, 1.519, 5.274], [8.112, 7.9, 5.94], [5.745, 7.101, 8.699], [7.882, 7.853, 7.561], [10.353, 6.924, 7.81], [9.712, 4.428, 9.973], [9.527, 9.092, 9.532], [10.463, 7.786, 9.278], [9.114, 10.271, 10.563], [6.957, 7.046, 16.367], [1.704, 5.313, 10.306], [7.291, 6.694, 8.55], [4.309, 4.074, 6.847], [6.781, 1.715, 12.278], [6.992, 0.149, 12.554], [3.362, 9.729, 8.356], [4.557, 2.524, 7.159], [8.149, 4.062, 5.549], [8.451, 0.153, 7.422], [8.473, 1.536, 8.291], [10.198, 6.89, 10.604], [4.059, 10.352, 9.678], [7.405, 5.312, 7.702], [1.474, 8.328, 9.297], [3.285, 7.091, 7.922], [7.002, 2.208, 8.361], [9.685, 7.836, 5.506], [2.385, 2.174, 14.069], [9.096, 5.707, 10.787], [7.826, 6.396, 10.017], [5.473, 5.348, 13.049], [10.14, 0.118, 11.771], [5.833, 2.513, 16.209], [2.658, 2.372, 11.008], [9.018, 1.171, 9.747], [2.545, 1.791, 12.514], [4.376, 4.826, 8.281], [3.013, 5.307, 11.235], [6.656, 6.037, 15.148], [1.269, 2.787, 10.261], [0.764, 4.189, 9.602], [0.984, 4.418, 8.038], [3.259, 1.179, 10.161], [3.525, 3.755, 11.226], [9.368, 2.627, 7.531], [8.644, 5.225, 12.224], [7.318, 6.586, 5.376], [1.026, 5.926, 5.78], [5.529, 4.662, 5.921], [3.16, 9.832, 18.968], [2.916, 6.374, 21.622], [5.403, 1.127, 23.381], [2.916, 9.873, 21.624], [5.102, 6.408, 19.154], [5.446, 6.374, 21.424], [0.198, 6.37, 21.445], [4.181, 8.074, 19.832], [5.402, 4.625, 23.378], [2.604, 1.12, 23.442], [9.285, 8.005, 19.925], [7.843, 8.121, 23.444], [0.158, 4.62, 23.401], [5.403, 8.13, 23.374], [8.172, 2.867, 21.63], [2.918, 0.919, 14.957], [6.543, 9.716, 19.446], [9.951, 0.701, 13.621], [5.109, 9.913, 18.247], [9.127, 4.548, 19.869], [5.823, 3.625, 14.981], [5.445, 9.881, 21.42], [1.455, 6.371, 23.025], [1.485, 0.605, 18.702], [1.569, 6.42, 19.413], [-0.442, 3.091, 15.748], [9.29, 1.118, 21.924], [8.041, 2.928, 18.958], [6.696, 9.872, 23.009], [3.128, 6.345, 18.038], [0.2, 9.872, 21.444], [4.016, 5.646, 15.434], [4.182, 4.638, 19.815], [1.454, 2.869, 23.024], [8.055, 9.997, 18.283], [9.287, 4.618, 21.927], [9.65, 3.202, 17.759], [6.696, 6.371, 23.011], [1.455, 9.871, 23.025], [8.172, 9.87, 21.628], [1.671, 8.41, 19.433], [3.874, 1.219, 19.792], [5.447, 2.87, 21.422], [0.674, 2.521, 18.921], [4.62, 2.958, 17.262], [9.493, 1.458, 19.725], [6.695, 2.868, 23.01], [2.603, 8.121, 23.441], [4.034, 4.623, 21.905], [5.043, 2.814, 19.322], [3.51, 7.643, 16.195], [0.2, 2.865, 21.442], [2.918, 2.872, 21.626], [8.521, 6.348, 19.188], [1.232, 0.153, 16.187], [4.176, 8.405, 14.534], [4.033, 8.125, 21.903], [4.035, 1.123, 21.904], [7.248, 2.484, 17.022], [0.159, 8.122, 23.402], [7.842, 4.618, 23.442], [1.638, 4.25, 18.968], [9.288, 8.121, 21.927], [5.517, 7.125, 17.175], [2.84, 9.428, 16.995], [0.588, 4.824, 15.631], [0.159, 1.123, 23.402], [7.845, 1.118, 23.443], [1.372, 2.358, 16.896], [8.173, 6.37, 21.632], [2.602, 4.622, 23.44], [-0.0, 6.44, 18.273], [0.115, 9.137, 17.01], [-0.284, 7.191, 16.202], [9.772, 0.979, 15.997], [7.756, 10.565, 16.153], [4.542, 10.376, 14.523], [2.873, 3.61, 14.562], [8.079, 10.509, 13.834], [0.647, 9.914, 14.439], [6.611, 4.426, 19.029], [6.625, 1.537, 19.496], [-0.309, 9.765, 19.072], [4.64, 7.847, 12.365], [8.772, 2.808, 14.264], [0.753, 2.214, 14.236], [7.277, 3.684, 12.941], [2.636, 4.228, 16.835], [6.803, 7.55, 19.406], [1.784, 7.096, 15.493], [2.1, 5.501, 14.275]]}, "notes_on_the_results": {"known_limit": "Where our DFT code holds a lanthanide's 4f shell in the core, it uses pslibrary's PAW files with an added f projector. That projector was set by agreement with VASP, so a repeat in VASP isn't wholly independent. "}, "run_times": ["melt and quench of 2 cells with the learned potential PET-MAD, 64 runs (163 atoms): 2,876 to 5,284 s each on 4 vCPUs (AMD EPYC, Intel Xeon).", "r²SCAN relaxation in our DFT code, 128 runs (163 atoms): 132 to 1,214 s each on 16 vCPUs (AMD EPYC, Intel Xeon).", "HSE06 single point in our DFT code, 4 runs (163 atoms): 536 to 1,090 s each on 16 vCPUs (AMD EPYC, Intel Xeon)."]}